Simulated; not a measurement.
{"series": "O at the asymmetric 35.4° boundary (1 -4 1)/(-11 -4 5) (Σ27) of Mo (bcc)", "what_changes": "the coverage", "about": "These values are gathered from the members' own records, and the series may have further members that aren't given here. A pair of members is compared in the methods that have both. The methods disagree on it if two put it in opposite orders, each by more than any stated margin, and it's otherwise too close to tell if one is within that margin. Signs are counted likewise. A percentage is null where the mean size is within the margin. Agreement between methods doesn't show that they're right.", "quantities": [{"quantity": "the added specific resistance at 300 K, in fΩ m²", "methods_and_checks": ["Plane-wave DFT, of one flat boundary in a small repeat, which r²SCAN relaxed from learned potentials' proposals. Clean, it has about 0.94 fΩ m² in r²SCAN. A resistance is from the Landauer transmission, and leaves out the perfect crystals' ballistic one. We found no usable measurement of what a known amount of an impurity adds to a boundary's resistance. On elemental metals' clean boundaries this method missed its lab check, as in earlier studies, since real polycrystals resisted up to several times as much. These energies haven't been compared with measurements."], "members": [{"member": "1.58 per nm²", "note": "The host has changed its form, which the added resistance includes. With the guests taken out again, r²SCAN relaxes it to 0.62 eV a repeat above the clean form, where it has 0.967 fΩ m² against the clean form's 0.944.", "r²SCAN": 0.109, "PBEsol": 0.103, "LAK": 0.108}, {"member": "3.17 per nm²", "note": "The host has changed its form, which the added resistance includes. With the guests taken out again, r²SCAN relaxes it to 0.06 eV a repeat above the clean form, where it has 1.02 fΩ m² against the clean form's 0.944.", "r²SCAN": 0.126, "PBEsol": 0.111, "LAK": 0.146}, {"member": "6.33 per nm²", "note": "The host has changed its form, which the added resistance includes. With the guests taken out again, r²SCAN relaxes it to 0.06 eV a repeat above the clean form, where it has 0.933 fΩ m² against the clean form's 0.944.", "r²SCAN": 0.283, "PBEsol": 0.258, "LAK": 0.299}], "agreement": {"margin": 0.01, "all methods": {"on_each_member's_sign": {"agree": 3, "disagree": 0}, "on_each_pair's_order": {"agree": 2, "disagree": 0, "too_close_to_tell": 1}}, "PBEsol against r²SCAN": {"on_each_member's_sign": {"agree": 3, "disagree": 0}, "on_each_pair's_order": {"agree": 2, "disagree": 0, "too_close_to_tell": 1}, "mean_difference": -0.0153, "mean_absolute_difference_as_percent_of_the_mean_size": 8.9, "mean_absolute_difference_in_changes_between_members_as_percent_of_their_mean_size": 10.9}, "LAK against r²SCAN": {"on_each_member's_sign": {"agree": 3, "disagree": 0}, "on_each_pair's_order": {"agree": 3, "disagree": 0}, "mean_difference": 0.0117, "mean_absolute_difference_as_percent_of_the_mean_size": 7.1, "mean_absolute_difference_in_changes_between_members_as_percent_of_their_mean_size": 12.1}}}, {"quantity": "the segregation energy from the bulk, in eV for each guest, which favours the boundary if negative", "methods_and_checks": ["Plane-wave DFT, of one flat boundary in a small repeat, which r²SCAN relaxed from learned potentials' proposals. Clean, it has about 0.94 fΩ m² in r²SCAN. A resistance is from the Landauer transmission, and leaves out the perfect crystals' ballistic one. We found no usable measurement of what a known amount of an impurity adds to a boundary's resistance. On elemental metals' clean boundaries this method missed its lab check, as in earlier studies, since real polycrystals resisted up to several times as much. These energies haven't been compared with measurements."], "members": [{"member": "1.58 per nm²", "note": "The host has changed its form, which the added resistance includes. With the guests taken out again, r²SCAN relaxes it to 0.62 eV a repeat above the clean form, where it has 0.967 fΩ m² against the clean form's 0.944.", "r²SCAN": -2.63, "PBEsol": -2.6, "RPBE": -2.55}, {"member": "3.17 per nm²", "note": "The host has changed its form, which the added resistance includes. With the guests taken out again, r²SCAN relaxes it to 0.06 eV a repeat above the clean form, where it has 1.02 fΩ m² against the clean form's 0.944.", "r²SCAN": -2.87, "PBEsol": -2.86, "RPBE": -2.77}, {"member": "6.33 per nm²", "note": "The host has changed its form, which the added resistance includes. With the guests taken out again, r²SCAN relaxes it to 0.06 eV a repeat above the clean form, where it has 0.933 fΩ m² against the clean form's 0.944.", "r²SCAN": -2.86, "PBEsol": -2.78, "RPBE": -2.77}], "agreement": {"margin": 0.1, "all methods": {"on_each_member's_sign": {"agree": 3, "disagree": 0}, "on_each_pair's_order": {"agree": 2, "disagree": 0, "too_close_to_tell": 1}}, "PBEsol against r²SCAN": {"on_each_member's_sign": {"agree": 3, "disagree": 0}, "on_each_pair's_order": {"agree": 2, "disagree": 0, "too_close_to_tell": 1}, "mean_difference": 0.04, "mean_absolute_difference_as_percent_of_the_mean_size": 1.4, "mean_absolute_difference_in_changes_between_members_as_percent_of_their_mean_size": 29.2}, "RPBE against r²SCAN": {"on_each_member's_sign": {"agree": 3, "disagree": 0}, "on_each_pair's_order": {"agree": 2, "disagree": 0, "too_close_to_tell": 1}, "mean_difference": 0.09, "mean_absolute_difference_as_percent_of_the_mean_size": 3.2, "mean_absolute_difference_in_changes_between_members_as_percent_of_their_mean_size": 8.3}}}]}